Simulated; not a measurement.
{"material": "amorphous SiO₂/largely crystalline HfO₂ with an oxide layer of 50% In and 50% Nb, at 10.9×10¹⁴ cations/cm²", "family": "thinner and thicker dipole layers between amorphous silica and largely crystalline hafnia", "design": {"dopant": "Nb", "codopant": "In", "share": 50, "cations": 12}, "added_cations_1e14_per_cm2": {"In": 5.44, "Nb": 5.44}, "method": "Learned potentials made this structure. NEP89 quenched the two films, and PET-MAD relaxed them, and then, with every mass set to 25 u, melted the middle of the stack at 5000 K, held it at 3200 K for 4.5 ps, cooled it to 1400 K in 9 ps and then to 100 K, and relaxed it. r²SCAN at 500 eV (PAW, Γ point, dipole correction) then relaxed it for up to 12 steps, towards 0.12 eV/Å. Atoms tagged 0 stayed where the potentials put them, and those tagged 2 moved as one body. The undoped stacks' and crystalline oxides' values were calculated beforehand in the DFT code, with the same PAW files. A threshold shift is the vacuum step of a blank, which is the same stack with a layer of HfO₂, less this stack's. The blank's layer has as many cations as this one. What HSE06 adds to the blank is taken from a blank with eight. No cell was tested for whether bonds still join the silica to the hafnia.", "check_against_measurements": "At this dose the method failed its check. With La, Al and Y, mean shifts from the blank were 0.37 V off, where predicting no shift gives 0.29, though the three came out in the measured order. From the stack with no layer, which wasn't the check's zero, they were 0.20 V off. The measured values were interpolated or scaled from other doses, and the other elements and quantities are unchecked at this one. No measured shift was compared for In. No measured shift was compared for Nb.", "limits": "There is no silicon channel, gate metal or fixed charge, and the layer was put at the interface by hand. The potentials have no explicit long-range electrostatics. PET-MAD's energies favour large dipoles more than r²SCAN's do, so it probably exaggerates differences between layers. The slab's free faces can set its gap. The melt's height is fixed by an assumed volume for each oxide, which the added thickness mostly repeats.", "note": "This is one small glass. Its step scatters from glass to glass by 0.6 to 1.2 V, depending on the layer, so only the mean of many is a prediction. A state's shares are as the DFT code divides it among the atoms, and another division would give other shares.", "zero_of_the_shifts": "The blank only adds HfO₂ to HfO₂, which should shift nothing, yet its vacuum step lies 0.41 ± 0.05 V from that of the stack with no layer, for an unknown cause. So the zero of these shifts is unsure by about that much, and those from the blank were mostly more negative than the measured ones. This layer's mean shift is negative from the blank and positive from the stack with no layer, so the calculation doesn't show which way it moves a threshold.", "threshold_shift_of_all_cells_V": {"mean": -0.185, "standard_error": 0.071, "cells": 127, "mean_from_the_stack_with_no_layer": 0.226}, "r2SCAN": {"vacuum_step_hafnia_less_silica_eV": -0.499, "slab_gap_eV": 2.619, "highest_filled_state_shares": {"O": 0.95, "Si": 0.0, "Hf": 0.0, "In": 0.04, "Nb": 0.01}, "lowest_empty_state_shares": {"O": 0.51, "Si": 0.05, "Hf": 0.01, "In": 0.4, "Nb": 0.02}, "threshold_shift_V": -0.752, "largest_force_left_eV_per_angstrom": 0.105, "dopants": {"In": {"effective_coordination_number": 4.81, "oxygen_bond_angstrom": 2.15, "share_of_its_oxygens_on_Si": 0.26, "share_of_its_oxygens_on_Hf": 0.52}, "Nb": {"effective_coordination_number": 4.54, "oxygen_bond_angstrom": 1.916, "share_of_its_oxygens_on_Si": 0.0, "share_of_its_oxygens_on_Hf": 0.65}}, "Si_O_Si_bridges": 44, "oxygens_on_one_Si": 8, "O_O_bonds": 0}, "structure_from_the_learned_potentials": {"cell_angstrom": [10.5, 10.5, 31.0], "elements": "O O O O Si O O Si Si Si O O Si O O O O Si Si O O O O O Si Si O Si O O O O O Si Si Si O Si Si Si Si O O O O O O Si O O O O O O O O O O Si Si Si O O Si O O Si O O O Si O O O Hf O O Hf O O O Hf O O Hf O Hf Hf O O O O Hf Hf Hf O O O Hf Hf O O O O O O O Hf Hf Hf Hf O O Hf Hf O O O O Hf O O Hf Hf O Hf O Hf O O O Hf O O O O O O Hf O O O O O O O In O O O Nb O In In Nb In O O Nb O In O O O O O O Nb In O O O O O O O O Nb O Nb", "tags": "010010111110011101101110100110101000000001110010011010100001000001101110212112121222212221121112211222222211111112221111121121121212121222221211111111111111111111111111111111111111", "positions_angstrom": [[6.782, 2.084, 7.497], [10.438, 7.951, 10.09], [2.41, 1.189, 8.295], [6.141, 0.869, 5.258], [10.298, 5.695, 12.659], [6.708, 7.78, 6.526], [3.56, 7.027, 11.887], [0.071, 1.956, 10.921], [10.188, 4.941, 9.804], [5.973, 9.521, 13.461], [8.637, 2.164, 14.178], [4.824, 8.987, 5.379], [7.979, 6.825, 6.944], [9.133, 7.078, 15.126], [4.874, 6.083, 9.85], [0.596, 5.613, 11.122], [10.348, 5.186, 8.179], [2.483, 0.437, 9.71], [8.958, 7.398, 9.802], [9.706, 1.882, 7.9], [1.492, 1.244, 10.646], [4.949, 2.131, 11.958], [8.813, 5.761, 10.096], [5.014, 4.557, 7.695], [5.225, 0.803, 11.092], [10.426, 5.354, 6.564], [1.465, 5.712, 6.112], [9.948, 2.936, 13.707], [2.104, 9.342, 9.409], [2.702, 5.34, 8.39], [10.343, 3.383, 10.162], [10.083, 3.88, 6.008], [0.028, 2.027, 12.505], [9.359, 0.531, 8.734], [7.016, 2.098, 5.885], [4.957, 0.007, 5.986], [5.346, 5.989, 5.436], [6.513, 0.741, 8.354], [1.21, 9.049, 8.018], [5.143, 7.518, 6.046], [9.977, 2.309, 6.354], [7.936, 8.212, 10.76], [9.148, 6.862, 12.574], [0.334, 7.399, 17.246], [9.336, 6.486, 6.069], [7.905, 10.429, 8.373], [3.862, 0.26, 10.449], [2.366, 6.455, 7.263], [0.948, 1.643, 6.019], [4.764, 8.592, 13.954], [6.175, 1.172, 9.853], [7.331, 5.355, 7.133], [6.154, 3.62, 15.049], [8.602, 1.874, 5.545], [3.842, 3.658, 10.035], [1.222, 7.476, 7.808], [6.362, 3.542, 5.484], [3.753, 7.246, 6.909], [2.174, 0.802, 6.699], [4.944, 6.197, 11.48], [5.979, 4.816, 6.414], [10.334, 9.829, 8.293], [5.356, 10.391, 7.583], [4.13, 4.898, 9.011], [1.809, 9.721, 6.67], [9.515, 4.332, 12.958], [4.019, 3.455, 11.682], [3.577, 0.885, 5.878], [9.464, 0.94, 10.291], [2.669, 3.406, 12.51], [7.714, 7.591, 12.245], [8.545, 7.534, 8.264], [7.582, 5.668, 23.916], [5.746, 7.138, 22.146], [2.33, 6.787, 24.212], [2.565, 1.805, 22.077], [8.326, 8.144, 19.56], [9.332, 1.535, 24.214], [0.314, 1.632, 17.427], [7.58, 8.194, 23.724], [9.371, 6.828, 22.16], [4.08, 4.203, 25.312], [4.072, 2.947, 23.729], [5.831, 8.159, 25.675], [2.33, 1.538, 24.214], [4.242, 2.818, 20.297], [5.832, 6.786, 24.207], [4.08, 9.452, 25.31], [2.333, 5.353, 25.742], [5.37, 7.704, 19.465], [1.498, 4.939, 17.255], [0.577, 8.193, 23.726], [6.966, 1.869, 15.002], [4.0, 7.587, 21.146], [4.283, 0.768, 20.727], [5.834, 5.351, 25.736], [0.579, 2.944, 23.731], [5.723, 4.212, 22.252], [7.695, 4.2, 21.799], [5.832, 1.536, 24.212], [9.331, 2.908, 25.684], [2.328, 8.16, 25.682], [5.831, 0.1, 25.739], [2.332, 0.102, 25.74], [4.08, 0.421, 23.92], [7.58, 2.944, 23.728], [3.515, 9.483, 21.138], [0.364, 9.146, 21.82], [7.703, 0.695, 21.252], [0.557, 5.812, 21.367], [3.216, 7.447, 13.997], [1.921, 4.303, 21.674], [7.431, 2.746, 20.508], [0.58, 9.449, 25.311], [7.581, 9.448, 25.309], [9.332, 0.098, 25.741], [0.116, 9.623, 18.489], [10.446, 5.525, 19.391], [5.824, 1.256, 22.066], [7.568, 7.778, 21.485], [8.995, 9.507, 21.835], [7.582, 0.419, 23.922], [0.109, 3.589, 17.949], [7.081, 2.405, 18.54], [9.33, 8.157, 25.678], [0.656, 2.549, 21.643], [2.201, 6.967, 22.087], [7.582, 4.202, 25.309], [9.316, 1.654, 22.153], [9.33, 5.351, 25.738], [7.363, 5.742, 20.585], [0.582, 4.2, 25.315], [6.587, 9.501, 21.038], [5.83, 2.911, 25.68], [7.433, 1.351, 16.816], [0.582, 0.417, 23.921], [0.583, 5.666, 23.922], [2.33, 2.911, 25.686], [9.333, 6.785, 24.209], [4.072, 8.196, 23.726], [0.392, 7.797, 20.407], [4.08, 5.67, 23.921], [0.736, 0.398, 20.911], [2.828, 0.593, 19.029], [5.873, 3.996, 17.868], [6.313, 6.784, 12.076], [9.143, 0.054, 17.155], [9.9, 10.014, 15.386], [0.453, 3.248, 14.92], [6.034, 0.288, 14.416], [4.924, 4.618, 16.062], [1.051, 5.965, 13.654], [2.214, 4.135, 14.378], [1.563, 7.749, 11.246], [1.046, 0.674, 18.989], [6.558, 9.376, 18.879], [0.737, 2.686, 19.626], [1.624, 8.491, 13.184], [7.705, 7.214, 16.218], [8.7, 3.465, 18.032], [5.699, 5.671, 19.166], [5.634, 0.779, 19.186], [2.578, 7.243, 19.112], [9.787, 4.222, 21.722], [7.378, 8.662, 13.427], [2.368, 7.781, 15.821], [8.336, 6.363, 17.741], [2.379, 6.6, 17.468], [0.358, 8.305, 15.076], [4.181, 5.94, 17.427], [6.233, 6.262, 15.695], [5.806, 10.085, 11.947], [4.92, 4.725, 12.127], [8.223, 0.604, 19.228], [3.739, 5.631, 14.666], [4.115, 5.482, 20.619], [3.567, 3.435, 15.902], [3.956, 3.882, 21.711], [7.441, 8.978, 16.996], [9.85, 7.272, 18.794]]}, "structure_after_r2SCAN": {"cell_angstrom": [10.5, 10.5, 31.0], "elements": "O O O O Si O O Si Si Si O O Si O O O O Si Si O O O O O Si Si O Si O O O O O Si Si Si O Si Si Si Si O O O O O O Si O O O O O O O O O O Si Si Si O O Si O O Si O O O Si O O O Hf O O Hf O O O Hf O O Hf O Hf Hf O O O O Hf Hf Hf O O O Hf Hf O O O O O O O Hf Hf Hf Hf O O Hf Hf O O O O Hf O O Hf Hf O Hf O Hf O O O Hf O O O O O O Hf O O O O O O O In O O O Nb O In In Nb In O O Nb O In O O O O O O Nb In O O O O O O O O Nb O Nb", "tags": "010010111110011101101110100110101000000001110010011010100001000001101110212112121222212221121112211222222211111112221111121121121212121222221211111111111111111111111111111111111111", "positions_angstrom": [[6.782, 2.084, 7.497], [10.372, 7.974, 10.097], [2.41, 1.189, 8.295], [6.141, 0.869, 5.258], [10.205, 5.73, 12.626], [6.708, 7.78, 6.526], [3.467, 7.116, 11.881], [-0.005, 1.965, 10.927], [10.133, 4.946, 9.795], [5.912, 9.634, 13.454], [8.497, 2.342, 14.223], [4.824, 8.987, 5.379], [7.979, 6.825, 6.944], [8.988, 7.381, 15.103], [4.82, 6.11, 9.856], [0.525, 5.637, 11.094], [10.348, 5.186, 8.179], [2.434, 0.459, 9.724], [8.9, 7.402, 9.814], [9.706, 1.882, 7.9], [1.419, 1.268, 10.632], [4.945, 2.206, 11.962], [8.751, 5.76, 10.07], [5.014, 4.557, 7.695], [5.188, 0.876, 11.084], [10.426, 5.354, 6.564], [1.465, 5.712, 6.112], [9.859, 2.979, 13.685], [2.088, 9.359, 9.413], [2.702, 5.34, 8.39], [10.272, 3.39, 10.166], [10.083, 3.88, 6.008], [-0.122, 2.0, 12.505], [9.359, 0.531, 8.734], [7.016, 2.098, 5.885], [4.957, 0.007, 5.986], [5.346, 5.989, 5.436], [6.513, 0.741, 8.354], [1.21, 9.049, 8.018], [5.143, 7.518, 6.046], [9.977, 2.309, 6.354], [7.852, 8.221, 10.741], [9.03, 6.874, 12.555], [0.154, 7.793, 17.212], [9.336, 6.486, 6.069], [7.905, 10.429, 8.373], [3.805, 0.341, 10.483], [2.366, 6.455, 7.263], [0.948, 1.643, 6.019], [4.674, 8.743, 13.948], [6.137, 1.204, 9.834], [7.331, 5.355, 7.133], [5.94, 3.845, 15.04], [8.602, 1.874, 5.545], [3.839, 3.661, 10.032], [1.222, 7.476, 7.808], [6.362, 3.542, 5.484], [3.753, 7.246, 6.909], [2.174, 0.802, 6.699], [4.84, 6.266, 11.486], [5.979, 4.816, 6.414], [10.334, 9.829, 8.293], [5.356, 10.391, 7.583], [4.13, 4.898, 9.011], [1.809, 9.721, 6.67], [9.442, 4.357, 12.892], [3.969, 3.501, 11.687], [3.577, 0.885, 5.878], [9.41, 0.935, 10.288], [2.616, 3.433, 12.507], [7.616, 7.642, 12.241], [8.545, 7.534, 8.264], [7.265, 6.081, 23.938], [5.448, 7.549, 22.169], [2.013, 7.2, 24.235], [2.243, 2.223, 22.108], [8.088, 8.512, 19.57], [9.015, 1.948, 24.236], [-0.022, 2.038, 17.482], [7.263, 8.607, 23.746], [9.052, 7.218, 22.18], [3.763, 4.616, 25.335], [3.755, 3.36, 23.752], [5.514, 8.573, 25.698], [2.013, 1.951, 24.236], [3.91, 3.207, 20.306], [5.515, 7.199, 24.23], [3.763, 9.865, 25.333], [2.016, 5.766, 25.765], [5.076, 8.09, 19.482], [1.207, 5.263, 17.204], [0.26, 8.606, 23.749], [6.78, 2.105, 14.959], [3.712, 7.995, 21.193], [4.008, 1.155, 20.69], [5.517, 5.764, 25.759], [0.262, 3.357, 23.754], [5.401, 4.6, 22.261], [7.373, 4.564, 21.813], [5.515, 1.949, 24.235], [9.014, 3.321, 25.707], [2.011, 8.573, 25.704], [5.514, 0.513, 25.762], [2.015, 0.515, 25.763], [3.763, 0.834, 23.943], [7.263, 3.357, 23.751], [3.205, 9.891, 21.129], [0.078, 9.59, 21.871], [7.403, 1.073, 21.282], [0.256, 6.231, 21.399], [3.095, 7.629, 14.007], [1.607, 4.722, 21.72], [7.106, 3.113, 20.517], [0.264, 9.862, 25.334], [7.264, 9.861, 25.332], [9.015, 0.511, 25.763], [-0.194, 9.97, 18.51], [10.234, 5.979, 19.406], [5.507, 1.627, 22.07], [7.28, 8.152, 21.486], [8.708, 9.91, 21.872], [7.264, 0.832, 23.945], [-0.181, 4.026, 18.047], [6.841, 2.736, 18.548], [9.013, 8.57, 25.701], [0.336, 2.963, 21.67], [1.914, 7.384, 22.121], [7.266, 4.615, 25.332], [8.996, 2.071, 22.174], [9.013, 5.764, 25.761], [7.039, 6.108, 20.598], [0.264, 4.613, 25.338], [6.32, 9.877, 21.025], [5.513, 3.324, 25.703], [7.21, 1.684, 16.799], [0.264, 0.83, 23.944], [0.266, 6.079, 23.945], [2.013, 3.324, 25.708], [9.016, 7.198, 24.232], [3.755, 8.609, 23.749], [0.135, 8.229, 20.476], [3.763, 6.083, 23.944], [0.415, 0.822, 20.917], [2.51, 1.022, 19.024], [5.615, 4.327, 17.929], [6.205, 6.857, 12.086], [8.915, 0.396, 17.088], [9.793, 10.358, 15.369], [0.408, 3.301, 14.838], [6.026, 0.41, 14.392], [4.771, 4.866, 16.128], [0.961, 6.033, 13.591], [2.131, 4.264, 14.349], [1.471, 7.771, 11.276], [0.736, 1.068, 19.002], [6.318, 9.725, 18.863], [0.481, 3.088, 19.662], [1.479, 8.619, 13.16], [7.56, 7.521, 16.211], [8.412, 3.856, 18.081], [5.352, 6.033, 19.22], [5.345, 1.123, 19.164], [2.267, 7.575, 19.076], [9.474, 4.63, 21.693], [7.29, 8.732, 13.408], [2.217, 8.052, 15.773], [8.238, 6.757, 17.736], [2.129, 6.906, 17.443], [0.201, 8.621, 15.06], [3.923, 6.218, 17.444], [6.091, 6.494, 15.789], [5.771, 10.158, 11.929], [4.816, 4.801, 12.142], [7.945, 0.973, 19.248], [3.611, 5.83, 14.66], [3.781, 5.885, 20.66], [3.404, 3.687, 15.968], [3.624, 4.258, 21.735], [7.26, 9.288, 16.98], [9.681, 7.767, 18.798]]}, "run_times": ["melt and quench of 2 cells with the learned potential PET-MAD, 64 runs (180 atoms): 2,372 to 5,645 s each on 4 vCPUs (AMD EPYC, Intel Xeon).", "r²SCAN relaxation, 128 runs (180 atoms): 135 to 1,018 s each on 16 vCPUs (AMD EPYC, Intel Xeon).", "HSE06 single point, 4 runs (180 atoms): 771 to 895 s each on 16 vCPUs (AMD EPYC)."]}